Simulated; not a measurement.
{"formula": "GaAl4P5", "space_group": "Imm2", "property": "point defect", "of": {"defect": "interstitial P"}, "method": {"name": "r²SCAN supercell at one k-point, searched from several starting structures in PBEsol, corrected for its size, and set against HSE06's band edges", "program": "VASP 6.6.1, with our DFT code for the band edges and the permittivity, and pydefect 0.10.1 for the correction", "known_error": "This sort of defect wasn't checked systematically, but donors' levels deeper than 0.1 eV were 0.4 eV from measured ones on average, and anion vacancies' 0.6 eV; formation energies were 0.5 eV off for Schottky and Frenkel pairs, nearly all in halides, and a like calculation of neutral oxygen vacancies was 0.8 eV off."}, "notes": ["The remaining notes are on the crystal's structure and ground state.", "The gap in r²SCAN is typically 20 to 30% too narrow, by our tests."], "caution": "Some of these results are doubtful; see the notes after them.", "structure": {"cell": {"a": 3.873, "b": 19.354, "c": 5.471}, "sites": [["Ga", "2a", 0, 0, 0], ["Al", "4d", 0, 0.1998, 0.0002], ["Al", "4d", 0, 0.4002, 0], ["P", "2b", 0, 0.5, 0.7497], ["P", "4d", 0, 0.0999, 0.7497], ["P", "4d", 0, 0.3, 0.7502]], "relaxed_in": "r²SCAN", "starting_structure": "a guess, made by putting other elements into another crystal's structure, and relaxing or resizing it with learned potentials"}, "values": {"host_band_gap_eV": 2.27, "stable_charges": [1, 0, -1], "transition_levels": [{"charges": "+1/0", "above_valence_band_eV": 1.27, "below_conduction_band_eV": 1.0}, {"charges": "0/-1", "above_valence_band_eV": 1.33, "below_conduction_band_eV": 0.94}], "formation_energy_with_fermi_level_at_valence_band_top_eV": {"+3": 2.39, "+2": 2.43, "+1": 2.38, "0": 3.65, "-1": 4.98}, "formation_energy_with_fermi_level_in_mid_gap_eV": 3.51, "growth_for_these_energies": {"favours_the_defect": "most", "chemical_potentials_from_elements_at_0_K_eV": {"P": 0.0}, "in_equilibrium_with": ["elemental P"]}, "opposite_growth": {"chemical_potentials_from_elements_at_0_K_eV": {"P": -1.05}, "in_equilibrium_with": ["elemental Ga", "solid AlP from the Materials Project"], "adds_to_formation_energy_eV": 1.05}, "unpaired_electrons": {"+1": 0, "0": 1, "-1": 0}, "capture_of_a_carrier": {"charge_before": 0, "captures": "hole", "zero_phonon_line_eV": 1.27, "relaxation_energy_eV": 1.0, "mean_phonon_energy_meV": null, "huang_rhys_factor": null, "classical_barrier_to_nonradiative_capture_eV": null, "emission_peak_if_radiative_eV": null, "emission_width_at_300_K_eV": null}}, "ground_state": {"method": "r²SCAN", "program": "our DFT code", "energy_above_hull_meV_per_atom": 2, "magnetic_order": "none"}, "notes_on_the_results": {"notes": ["Charges from +3 to −3 were calculated, in a supercell of 50 atoms whose images lie 9.5 Å apart. There, at one mean-value k-point, away from Γ, VASP relaxed 24 defect structures with PBEsol, and then, with r²SCAN, the best at each charge that the defect held. A relaxation stops, often at its first step in the second functional, once it is predicted to gain under 4 meV more in the first or 8 meV in the second, and that gain is counted. One that runs out of steps may have up to 50 meV left. The size correction (after Kumagai and Oba) uses a static permittivity of 9.9.", "Aligned by the mean electrostatic potential, HSE06's valence-band top lies 0.31 eV below r²SCAN's, and its conduction-band bottom 0.05 eV above r²SCAN's, whose gap is 1.91 eV with the supercell's settings. Unless it is said below, a deep level stays put while those edges move, so its depth changes by that edge's shift.", "At a charge of −1, it has 1 P at 2.17 Å and 3 Al at 2.24 to 2.44 Å, and one P atom has moved 1.1 Å away from it. At a charge of 0, with one unpaired electron and 64% of the atoms' spin on two P, it has 1 P at 2.11 Å and 3 Al at 2.28 to 2.53 Å, and one P atom has moved 1.1 Å away from it. At a charge of +1, it has 2 P at 2.21 Å and 1 Al at 2.23 Å, and one Al atom has moved 1.0 Å away from it.", "At a charge of +3 it or the atoms near it can rearrange, but the best such structure that was found misses being stable by 0.01 eV where it comes nearest: it has 4 P at 2.31 to 2.36 Å.", "These energies put the crystal 2 meV per atom above its competing phases of other formulas, which is within the functional's error, so it is taken as level with them, which narrows the chemical potentials' range or fixes them.", "At a charge of 0 the defect can capture a hole from the valence-band top, which frees 1.27 eV. The atoms then rearrange, by 34.9 amu^½ Å in mass-weighted distance, and give 1.00 eV to phonons, so the emission peaks at 0.27 eV. Of that relaxation, 0.05 eV is the correction for the cell's size, mostly for the ions' polarisation beyond it. The motion and its forces are only those within the cell. An atom moves by 1.5 Å or more, so that distance is too long if a like site lies nearer. By the forces that set off that motion, the phonons' mean energy is 16 meV, and so the Huang–Rhys factor is 61. That makes the band 0.30 eV wide at half its height in the cold, and 0.55 eV at 300 K. The two states' parabolas cross 0.02 eV up, which is the classical barrier to capture without light. Any error in HSE06's gap passes into these energies. One pair of parabolas doesn't describe so long a move, so the phonons' energy, the Huang–Rhys factor and the barrier can't be trusted. By these energies so much of what the capture frees goes to phonons that it would hardly give light, so its peak and width are only for information. In our tests in GaN, this method's emission peaks were 0.15 to 0.9 eV too low.", "With the Fermi level at the valence-band top, the formation energy is 9.15 eV at a charge of −2 and 12.06 eV at −3. By these runs those charges are never stable, and in a larger cell the defect may not keep them.", "The size correction reaches 2.1 eV, so the energy at a charge of +3 is less sure. The charge 0 is stable by only 0.03 eV, which is within this method's error, so it may not be stable at all. Each charge's spin was chosen in PBEsol, at a k-point that splits degenerate levels, so a higher one may be the true one. Only its likeliest places were calculated, so a lower one may have been missed. Only the nearest neighbours are listed, so longer bonds may be left out."]}, "run_times": {"this_property": ["Our DFT code, r²SCAN single point (10 atoms, 48 k-points): 7 s on 4 vCPUs (AMD EPYC).", "Our DFT code, HSE06 single point with band energies (10 atoms, 64 k-points, bands at 2 k-points): 63 s on 16 vCPUs (AMD EPYC).", "Our DFT code, r²SCAN single point with band energies (10 atoms, 144 k-points, bands at 4 k-points): 11 s on 4 vCPUs (AMD EPYC).", "Our DFT code, r²SCAN DFPT Γ-point phonons, permittivity and Born charges with their ground state (10 atoms, 80 k-points, further k-points of its own for the field's response): 35 s on 16 vCPUs (AMD EPYC).", "pydefect, finite-size charge corrections, 30 runs: 2 s each on 4 vCPUs, summing to 60 s.", "Its runs, timed or not, include those on the perfect crystal, and any on an element, but not those behind its hull of competing phases."]}}